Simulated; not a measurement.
{"formula": "TeSe2O6", "space_group": "R3", "property": "Pockels effect", "method": {"name": "r²SCAN perturbation theory for χ⁽²⁾, the Raman tensors and the Born charges, and r²SCAN+rVV10 finite displacements for the vibrations at Γ, in a clamped cell at 0 K and at low optical frequency", "program": "The DFT code, with our own scripts for combining those by Veithen, Gonze and Ghosez's formula", "known_error": "In our tests of χ⁽²⁾, from which the electrons' part follows, on 17 crystals with gaps over 1.5 eV in r²SCAN, a main entry was typically 15% from the one measured with infrared light and at worst 3 times it, in NaNO₂, and small entries were far rougher."}, "notes": ["The electrons' response keeps r²SCAN's own gap, which is about 1.7 eV on its k-mesh, though a mesh can miss the band edges. The electrons' part of r doesn't rest on the vibrations, and is given for its own best directions.", "The values leave out spin–orbit coupling.", "The remaining notes are on the crystal's structure and ground state.", "The gap in r²SCAN+rVV10 is typically 20 to 30% too narrow, by our tests.", "With spin–orbit coupling a gap in r²SCAN+rVV10 is usually too narrow, so it needn't be nearer the real one than the gap without."], "structure": {"cell": {"a": 5.047, "c": 18.81}, "sites": [["Te", "3a", 0, 0, 0], ["Se", "3a", 0, 0, 0.2242], ["Se", "3a", 0, 0, 0.4431], ["O", "9b", 0.0334, 0.6808, 0.9293], ["O", "9b", 0.0342, 0.3524, 0.0712]], "relaxed_in": "r²SCAN+rVV10", "starting_structure": "a calculated one from the Alexandria database"}, "values": {"largest_r_pm_per_V": null, "largest_n3r_pm_per_V": null, "largest_n3r_over_the_permittivity_along_the_field_pm_per_V": null, "largest_electrons_part_pm_per_V": 0.7, "refractive_indices_for_light_polarised": {"across c": 2.332, "along c": 1.971}}, "ground_state": {"method": "r²SCAN+rVV10", "program": "dft", "energy_above_hull_meV_per_atom": 113, "magnetic_order": "none"}, "notes_on_the_results": {"notes": ["No r is given. A vibration at Γ is imaginary, at 154i cm⁻¹, so in r²SCAN+rVV10 the crystal would distort, unless zero-point motion or heat holds it. The ions' response is given only at a minimum. That vibration's kinetic energy is 76% O, 14% Se and 10% Te.", "The remaining notes are on the crystal's structure and ground state.", "Another structure of this formula, one from OQMD in space group P2_1/c, whose strongest bonds, judged by their lengths, form a three-dimensional network, lies 34 meV per atom below the crystal."]}, "run_times": {"this_property": ["r²SCAN DFPT Raman tensors and χ⁽²⁾ with their ground state (9 atoms, 5×5×5 k-mesh, 7×7×7 k-mesh for the density and further k-points of its own for the field's response): 4.3 min on 16 vCPUs (Intel Xeon).", "r²SCAN+rVV10 finite-difference Γ-point phonons with their ground state (9 atoms, 128 k-points): 54 s on 16 vCPUs (AMD EPYC).", "r²SCAN DFPT permittivity and Born charges with their ground state (9 atoms, 128 k-points, further k-points of its own for the field's response): 14 s on 16 vCPUs (AMD EPYC).", "Together these used 87 vCPU-minutes."]}}